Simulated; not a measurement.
{"material": "amorphous Hf₅₂Ba₄₈ oxide", "nominal_atomic_percent": {"Ba": 19.05, "Hf": 20.63, "O": 60.32}, "how_its_cells_were_made": "The learned potential PET-MAD-S 1.6 cooled 6 melts of about 100 atoms (starting temperature 4400 to 4500 K) at 98 to 99 K/ps, with its pressure corrected to DFT's, to 45% of their starting temperature, and then to 300 K in a few ps. VASP, in r²SCAN+rVV10 without spin, then relaxed each glass's atoms and volume at 0 K. Springs kept the hot anions from pairing. So fast a quench leaves more disorder than a real glass has, and the composition may really crystallise or unmix.", "cell": "Number 5 of 6. One cell's values scatter about the glass's.", "atoms_in_the_cell": {"Ba": 19, "Hf": 21, "O": 61}, "structure": {"method": "A learned potential's quench, last relaxed in r²SCAN+rVV10 by our DFT code.", "cubic_cell_side_angstrom": 12.007, "positions_angstrom": {"Ba": [[2.02, 3.54, 6.0], [4.63, 3.33, 11.34], [7.12, 9.29, 0.11], [4.18, 7.58, 5.11], [6.62, 11.21, 4.76], [8.28, 5.26, 10.98], [0.43, 9.85, 0.59], [5.86, 3.79, 4.71], [10.33, 2.83, 9.46], [11.8, 0.41, 3.87], [0.71, 7.35, 3.93], [3.4, 7.17, 0.2], [10.54, 5.65, 6.74], [6.28, 0.82, 1.35], [2.83, 8.8, 8.84], [6.87, 0.75, 8.78], [1.29, 0.7, 9.03], [1.09, 2.05, 0.44], [7.38, 8.08, 8.1]], "Hf": [[9.39, 9.94, 2.99], [4.52, 5.74, 8.4], [2.93, 4.36, 2.51], [1.7, 4.46, 9.36], [10.05, 11.63, 6.69], [8.55, 3.09, 2.42], [6.43, 5.58, 1.86], [9.6, 10.82, 9.87], [7.21, 4.21, 7.74], [9.89, 0.69, 0.64], [7.84, 7.05, 4.68], [11.44, 3.91, 3.41], [4.14, 10.98, 11.22], [0.02, 5.46, 0.19], [3.08, 1.42, 3.27], [9.77, 6.85, 2.14], [2.36, 10.93, 5.99], [8.78, 2.26, 5.67], [11.89, 9.1, 7.03], [11.15, 7.48, 10.17], [3.46, 10.45, 2.66]], "O": [[11.12, 7.94, 5.81], [6.47, 5.71, 9.04], [2.23, 11.0, 10.84], [0.78, 7.41, 11.62], [10.25, 6.64, 0.07], [0.27, 11.12, 6.46], [4.64, 0.25, 3.26], [3.45, 2.42, 1.52], [11.23, 0.58, 11.23], [10.53, 2.17, 2.25], [8.24, 8.1, 2.61], [9.58, 3.63, 4.23], [7.72, 10.82, 2.43], [9.92, 0.41, 8.64], [6.54, 3.56, 1.98], [0.12, 5.48, 10.04], [9.67, 6.47, 4.12], [10.51, 11.25, 1.92], [0.13, 4.77, 4.97], [2.03, 11.78, 2.31], [11.24, 3.71, 11.82], [6.24, 6.29, 3.73], [10.63, 9.34, 10.73], [2.55, 5.31, 7.76], [4.47, 5.23, 1.56], [10.86, 8.56, 2.38], [4.71, 10.48, 1.07], [4.79, 9.33, 10.48], [7.51, 3.17, 9.43], [2.77, 5.74, 3.87], [7.82, 10.23, 9.45], [8.52, 5.14, 1.85], [3.68, 3.13, 4.07], [6.93, 2.54, 6.58], [1.8, 4.86, 0.89], [7.18, 8.7, 5.47], [2.51, 8.8, 2.25], [5.16, 4.32, 7.18], [9.15, 3.6, 7.19], [0.33, 8.06, 8.65], [2.22, 0.73, 5.04], [7.69, 5.86, 6.3], [7.73, 1.88, 3.85], [0.64, 3.2, 8.23], [9.83, 10.68, 4.76], [4.66, 7.51, 7.61], [11.47, 5.53, 2.25], [3.09, 11.25, 7.71], [8.68, 11.53, 11.59], [2.37, 2.81, 10.31], [1.83, 8.96, 6.27], [3.76, 10.13, 4.65], [8.45, 2.1, 0.67], [3.55, 5.45, 10.17], [10.21, 9.94, 7.89], [1.18, 2.87, 3.09], [10.59, 1.39, 5.88], [9.57, 6.73, 9.23], [5.17, 0.6, 10.86], [6.53, 6.72, 0.29], [8.22, 0.3, 6.42]]}}, "density": {"method": "The volume that VASP's r²SCAN+rVV10 gave after the learned potential's quench.", "known_error": "It was 4% from the measured density (root mean square) in 45 oxide glasses and dense films.", "g_per_cm3": 7.04}, "thermal_conductivity": {"method": "Calculated by the harmonic theory of Allen and Feldman, in r²SCAN+rVV10 without spin, by our plane-wave PAW DFT code. That relaxed the cell's atoms again at its volume, to 0.003 eV/Å, and found its force constants by perturbation theory, at 500 eV and Γ. They were interpolated to 4×4×4 wavevectors, with the long-ranged forces of the Born charges. A mode's diffusivity sums its couplings to the others by the heat flux, and we gave that sum's delta function a Gaussian's standard deviation of 0.83 meV, which is four spacings of the lower half of the modes. The modes have Bose–Einstein statistics, and the structure is frozen at every temperature. Anharmonicity, the long free paths of sound waves, any electrons' heat and a film's interfaces are left out.", "known_error": "It usually reads low, and it failed its check on films. For about 55 bulk oxide glasses at room temperature, it gave a median 0.8 of the measured value, and 0.65 to 1.1 for eight in ten. About a quarter of those were measured as diffusivities, which we multiplied by our own heat capacities. For 19 oxide and nitride films the median was 0.8 too, but that range was 0.5 to 1.6, and it predicted the changes between one laboratory's films no better than assuming none. In–Zn and In–Ga–Zn oxides read 0.45 to 0.75, and no oxide of Hf or Zr could be checked. Other temperatures are nearly unchecked, and the cold values can be much lower still, as Si₃N₄'s was at 100 K.", "at_300_k_w_per_m_k": 0.536, "along_x_y_and_z_at_300_k_w_per_m_k": [0.496, 0.563, 0.548], "by_temperature_w_per_m_k": {"100 K": 0.321, "150 K": 0.405, "200 K": 0.465, "250 K": 0.507, "300 K": 0.536, "400 K": 0.571, "500 K": 0.59, "600 K": 0.601}}, "dielectric_response": {"method": "Perturbation theory in r²SCAN+rVV10 by our DFT code, on a shifted 2×2×2 mesh, with the ions' part from the harmonic modes at Γ. One soft mode can dominate that part in a cell.", "known_error": "These weren't themselves checked against measurements. In 356 oxide cells both constants were a median 2% above those of a method in VASP, whose static constant erred by about 25% against measured oxides. That one was 1.6 to 1.8 times too high for five of nine films with much La or Zr, and only 0.4 to 0.6 of the four highest measured constants, those of Nb₂O₅, SrTa₂O₆, LaLuO₃ and a bismuth borate.", "electronic_dielectric_constant": 3.64, "static_dielectric_constant": 14.6, "mean_born_charges_e": {"Ba": 2.73, "Hf": 4.27, "O": -2.32}}, "run_times": ["r²SCAN+rVV10 relaxation, perturbation theory with a field and Allen–Feldman sums in our DFT code (101 atoms): 941 s on 16 vCPUs (AMD EPYC)."]}